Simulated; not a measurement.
{"formula": "PtAu2Zn2", "space_group": "Cmmm", "property": "orbital make-up of the electronic states", "method": {"name": "r²SCAN, with Löwdin's projections of the states", "program": "our DFT code", "known_error": "In our tests on 61 crystals, our DFT code and VASP agreed within 0.05 eV on a centre and 1 point on a share nine times in ten, but another choice of orbitals often changes a share by 10 to 60% of itself, and typically moves a centre by 0.1 eV, or by 0.3 for an early metal's d and 0.7 for a metal's p."}, "notes": ["Our DFT code projects the states on free atoms' orbitals, made orthogonal by Löwdin's method, and our own script averages over energy, so counts and shares are approximate.", "A shell's centre is the mean energy of the middle 80% of its filled states, over all its element's atoms, and its marks are the means around their 10% and 90% points. Its count includes its share of the bonds, so a formally empty shell has one too.", "In our tests against measurement (in arXiv:1505.05245 and arXiv:2007.11150), r²SCAN put the d states of Zn and Cd 1.6 to 3.2 eV too high.", "Energies are from the Fermi level, and states are counted down to −12 eV, or −17 for Zn 3d. A shell may have gaps between its marks, so its centre is a mean and needn't be a level. Weight in a distant band can pull a mark far out, and the centre too.", "Densities of states are of both spins, and are converged to about 5%, except beside narrow peaks and in dips. Those at the Fermi level are averaged over about 0.1 eV, so beside a steep edge they take in its tail.", "These states are calculated without spin–orbit coupling, which would split Au 5d and Pt 5d."], "caution": "Some of these results are doubtful; see the notes after them.", "values": {"filled_shells": {"Pt 5d": {"electrons_per_atom": 9.3, "centre_eV": -3.53, "lower_mark_eV": -6.4, "upper_mark_eV": -1.9}, "Au 5d": {"electrons_per_atom": 9.8, "centre_eV": -4.7, "lower_mark_eV": -6.5, "upper_mark_eV": -3.0}, "Zn 3d": {"electrons_per_atom": 10.0, "centre_eV": -7.67, "lower_mark_eV": -8.1, "upper_mark_eV": -6.5}}, "states_at_the_fermi_level_per_eV_per_atom": 0.21, "mean_states_per_eV_per_atom_in_ranges_from_the_fermi_level": {"−1.5 to 0 eV": 0.26, "−0.3 to 0 eV": 0.22, "0 to 0.3 eV": 0.21, "0 to 1.5 eV": 0.24}, "shares_at_the_fermi_level_percent": {"Pt 5d": 13, "Au 5d": 10, "Zn 3d": 1, "the rest": 76}, "states_at_the_fermi_level_per_eV_per_atom_of_its_element": {"Pt 5d": 0.14, "Au 5d": 0.051, "Zn 3d": 0.006}}, "structure": {"cell": {"a": 3.528, "b": 15.833, "c": 2.836}, "sites": [["Pt", "2a", 0, 0, 0], ["Au", "4i", 0, 0.1822, 0], ["Zn", "4j", 0, 0.4112, 0.5]], "relaxed_in": "r²SCAN", "starting_structure": "a calculated one from the Alexandria database"}, "ground_state": {"method": "r²SCAN", "program": "our DFT code", "energy_above_hull_meV_per_atom": 22, "magnetic_order": "none"}, "notes_on_the_results": {"notes": ["Within 1.5 eV of the Fermi level the density of states, per eV and atom and averaged over about 0.1 eV, is highest (0.37) at the lower end of that range. Within 1.5 eV of the Fermi level it is lowest (0.21) at the Fermi level.", "The rest of the states lies in shells that aren't named, such as most elements' outer s, or in no orbital, as between the atoms. At the Fermi level it is so large that the named shells are a poor description. Most metals' empty p shells aren't projected on, so their neighbours' counts and shares take in part of that weight."]}, "run_times": {"this_property": ["Our DFT code, r²SCAN single point with density of states (5 atoms, 1,200 k-points, 8,303-point k-mesh for the density of states): 23 s on 16 vCPUs (AMD EPYC)."]}}